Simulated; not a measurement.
{"formula": "CaCuRhF6", "space_group": "P4_2nm", "property": "electronic permittivity and Born charges", "method": {"name": "HSE06 perturbation theory, with the ions held, on the structure from r²SCAN", "program": "dft", "known_error": "In our tests of HSE06 on 19 crystals without moments, the electronic permittivity was typically 2% from the measured one, and at worst 35% too low."}, "notes": ["The indices and the reflectance, at normal incidence, hold well below the gap and above the vibrations, and the polarisability is by Clausius and Mossotti's relation. A single permittivity is a mean over directions, and the single index and the reflectance follow from the mean electronic permittivity. The principal indices are listed lowest first, and the birefringence is their spread.", "Tensors have x along a and y in the plane of a and b, and a Born tensor is that of the atom at its site's listed position, with a row for each direction of the field. An element's sites are numbered in the structure's order.", "The structure's stability wasn't tested in HSE06.", "The remaining notes are on the crystal's structure and ground state.", "r²SCAN puts Cu's and Ag's filled d levels too high, so such a compound's gap is typically 1 to 2 eV too narrow, and can close."], "caution": "Some of these results are doubtful; see the notes after them.", "structure": {"cell": {"a": 4.928, "c": 9.941}, "sites": [["Ca", "2a", 0, 0, 0], ["Cu", "2a", 0, 0, 0.3288], ["Rh", "2a", 0, 0, 0.6678], ["F", "4c", 0.1813, 0.1813, 0.5086], ["F", "4c", 0.1981, 0.1981, 0.8174], ["F", "4c", 0.21, 0.21, 0.1728]], "relaxed_in": "r²SCAN", "starting_structure": "a calculated one from the Alexandria database"}, "values": {"electronic_permittivity": 3.89, "refractive_index": 1.97, "principal_refractive_indices": [1.905, 2.005, 2.005], "birefringence": 0.101, "reflectance_below_the_gap": 0.107, "electronic_polarisability_Å3_per_formula_unit": 14.1, "electronic_permittivity_tensor": [[4.02, 0, 0], [0, 4.02, 0], [0, 0, 3.63]], "born_charges_e": [{"site": "Ca", "mean": 2.58, "tensor": [[2.49, -0.2, 0], [-0.2, 2.49, 0], [0, 0, 2.76]]}, {"site": "Cu", "mean": 1.23, "tensor": [[1.07, 0.11, 0], [0.11, 1.07, 0], [0, 0, 1.57]]}, {"site": "Rh", "mean": 2.72, "tensor": [[2.65, -0.58, 0], [-0.58, 2.65, 0], [0, 0, 2.85]]}, {"site": "F1", "mean": -1.24, "tensor": [[-1.11, -0.58, 0.53], [-0.58, -1.11, 0.53], [0.56, 0.56, -1.5]]}, {"site": "F2", "mean": -0.89, "tensor": [[-0.63, -0.15, -0.38], [-0.15, -0.63, -0.38], [-0.07, -0.07, -1.42]]}, {"site": "F3", "mean": -1.13, "tensor": [[-1.37, -0.82, -0.3], [-0.82, -1.37, -0.3], [-0.19, -0.19, -0.67]]}]}, "ground_state": {"method": "r²SCAN", "program": "dft", "energy_above_hull_meV_per_atom": 128, "magnetic_order": "none"}, "notes_on_the_results": {"notes": ["Where the gap without exact exchange is narrow or closed, as it is here, HSE06's electronic permittivity can be far off."]}, "run_times": {"this_property": ["HSE06 single point (18 atoms, 75 k-points): 87 s on 16 vCPUs (Intel Xeon).", "HSE06 DFPT permittivity and Born charges with their ground state (18 atoms, 75 k-points, further k-points of its own for the field's response): 3.0 min on 32 vCPUs (Intel Xeon).", "Together these used 2.0 vCPU-hours."]}}